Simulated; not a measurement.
{"material": "CaAu₅ on Si(110)", "family": "metallic compounds on silicon and germanium", "design": {"semiconductor": "Si", "face": "(110)", "contact": "CaAu5"}, "name": "CaAu₅ on Si(110)", "semiconductor": "Si", "semiconductor_face": "(110)", "contact": "CaAu5", "contact_structure": "relaxed from COD 1510549", "contact_space_group": "F-43m", "spin": "none, so any magnetic order is left out", "terminating_element": null, "segregated_element": null, "method": "Periodic cells of alternating semiconductor and contact, each with two interfaces and its own orientation of the contact, which takes the strain. The learned potential PET-MAD chose each cell's endings and arrangement. Our DFT code then relaxed all but the semiconductor's middle in r²SCAN (PAW, 480 eV). A barrier joins r²SCAN's Fermi level to the bulk's HSE06 band edges through the electrostatic potential in that middle, with spin–orbit coupling in the valence edge. It and the interface energy are means of the cell's two interfaces. The interface energy is against the bulk semiconductor and the strained contact, whose strain energy is the learned potential's, at the chemical potentials given, which are in the middle of any range that is left free, and against the pure element for any added atoms. That with no reservoir has each cell at the potentials that favour it least, of those that the two crystals allow. A relaxation has settled once its forces are under 0.12 eV/Å and the next step promises under 0.03 eV, or once they are under 0.35 eV/Å and two steps have gained under 0.03 eV.", "check_against_measurements": {"summary": "This method failed its comparison with measurements on such contacts. Against published barriers of 12 compound contacts on Si and Ge, half of them sputtered nitrides and most with one reading, it was 0.30 eV off (root mean square). The difference between two contacts was 0.36 eV off, which is worse than the 0.26 eV of predicting none, and had the right sign in only 7 of 18 pairs that differ by 0.2 eV or more. Three of the nitrides, including the worst miss, had an amorphous layer at the interface, which the calculation lacks, but it fails without them too. SiGe and interface energies are unchecked. So these values are this method's, and aren't known to be a real contact's.", "properties": {}}, "notes": ["every interface is clean and at 0 K; the search lets the outer 3 to 4 Å of each crystal mix, which for a reactive metal can take up most or all of the contact, as that may be only 11 Å thick", "the search is short and can miss the lowest arrangement, and the barriers have no image lowering or band bending", "the k-mesh is shifted to leave out the zone's centre, so states at a band's very edge aren't sampled; a negative barrier means that the Fermi level lies in the band, and its size is rough", "VASP supplied the band edges' small steps from the k-mesh to the true extrema, and the spin–orbit shift"], "electron_barrier_eV": 0.67, "hole_barrier_eV": 0.45, "hse06_band_gap_eV": 1.12, "interface_energy_J_per_m2": 0.35, "interface_energy_with_no_reservoir_J_per_m2": 0.69, "values_are": "means over the cells", "cells_without_a_result": 0, "barrier_standard_error_eV": 0.07, "barrier_standard_error_is": "from the 0.14 eV by which such a contact's cells usually scatter", "chemical_potentials_against_the_elements_eV": {"Si": 0.0, "Ca": -1.34, "Au": -0.27}, "cells": [{"contact_face": "(100)", "contact_strains_percent": [4.7, -1.3], "area_angstrom2": 62.8, "formula": "Au34Ca10Si78", "electron_barrier_eV": 0.6, "hole_barrier_eV": 0.52, "interface_energy_J_per_m2": 0.18, "k_mesh": [6, 2, 1], "largest_force_eV_per_angstrom": 0.061, "relaxation_settled": true, "thickest_mixed_layer_angstrom": 0.0, "contact_atoms": 44, "contact_atoms_over_3.6_angstrom_from_the_semiconductors": 28, "structure_from_the_learned_potential": {"lattice_angstrom": [[0.0, 5.44, 0.0], [-11.539, 0.0, 0.0], [4.668, 0.23, 39.248]], "species": ["Au", "Au", "Au", "Au", "Ca", "Ca", "Au", "Au", "Au", "Ca", "Au", "Au", "Si", "Si", "Si", "Si", "Si", "Si", "Si", "Si", "Si", "Si", "Si", "Si", "Si", "Si", "Si", "Si", "Si", "Si", "Si", "Si", "Si", "Si", "Si", "Si", "Si", "Si", "Si", "Si", "Si", "Si", "Si", "Si", "Si", "Si", "Si", "Si", "Si", "Si", "Si", "Si", "Si", "Si", "Si", "Si", "Si", "Si", "Si", "Si", "Si", "Si", "Si", "Si", "Si", "Si", "Si", "Si", "Si", "Si", "Si", "Si", "Si", "Si", "Si", "Si", "Si", "Si", "Si", "Si", "Si", "Si", "Si", "Si", "Si", "Si", "Si", "Si", "Si", "Si", "Au", "Au", "Ca", "Au", "Au", "Au", "Ca", "Ca", "Au", "Au", "Au", "Au", "Ca", "Ca", "Au", "Au", "Au", "Au", "Au", "Au", "Au", "Au", "Au", "Au", "Ca", "Ca", "Au", "Au", "Au", "Au", "Au", "Au"], "cartesian_positions_angstrom": [[-0.354, 0.665, -15.764], [-3.166, 0.465, -15.64], [-8.912, 0.645, -15.659], [-6.13, 0.63, -15.584], [-10.504, 3.386, -14.843], [-4.554, 3.336, -14.722], [-7.574, 4.031, -14.128], [-1.831, 1.978, -13.735], [-1.533, 4.693, -13.616], [-7.63, 1.196, -12.981], [-4.597, 0.718, -12.988], [-10.635, 0.802, -13.009], [-7.656, 3.812, -11.67], [-11.501, 4.274, -11.57], [-1.939, 2.918, -11.55], [-3.872, 4.283, -11.541], [-9.791, 2.641, -11.549], [-5.527, 2.615, -11.537], [-7.681, 5.387, -9.76], [-1.922, 1.433, -9.654], [-9.614, 1.346, -9.603], [-5.747, 1.337, -9.591], [-0.014, 0.052, -9.578], [-3.82, 0.035, -9.544], [-7.687, 4.094, -7.751], [-1.915, 2.725, -7.686], [-5.78, 2.723, -7.692], [-9.597, 2.726, -7.698], [-11.538, 4.08, -7.692], [-3.835, 4.07, -7.668], [-1.917, 1.353, -5.769], [-9.607, 1.367, -5.771], [-5.773, 1.364, -5.768], [0.01, 0.001, -5.768], [-7.691, 0.002, -5.793], [-3.849, 0.004, -5.76], [0.0, 4.08, -3.846], [-7.693, 4.08, -3.846], [-3.846, 4.08, -3.846], [-9.616, 2.72, -3.846], [-5.77, 2.72, -3.846], [-1.923, 2.72, -3.846], [-9.616, 1.36, -1.923], [-5.77, 1.36, -1.923], [-1.923, 1.36, -1.923], [-7.693, 0.0, -1.923], [-3.846, 0.0, -1.923], [0.0, 0.0, -1.923], [-7.693, 4.08, 0.0], [-3.846, 4.08, 0.0], [0.0, 4.08, 0.0], [-5.77, 2.72, 0.0], [-1.923, 2.72, 0.0], [-9.616, 2.72, 0.0], [-5.77, 1.36, 1.923], [-1.923, 1.36, 1.923], [-9.616, 1.36, 1.923], [-3.846, 0.0, 1.923], [0.0, 0.0, 1.923], [-7.693, 0.0, 1.923], [-3.846, 4.08, 3.846], [0.0, 4.08, 3.846], [-7.693, 4.08, 3.846], [-1.923, 2.72, 3.846], [-9.616, 2.72, 3.846], [-5.77, 2.72, 3.846], [-1.931, 1.357, 5.762], [-9.614, 1.358, 5.765], [-5.774, 1.359, 5.791], [-0.003, 0.007, 5.772], [-7.692, -0.005, 5.768], [-3.857, -0.004, 5.767], [-1.923, 2.723, 7.677], [-3.866, 4.074, 7.69], [-7.687, 4.075, 7.693], [-9.631, 2.721, 7.685], [-11.545, 4.075, 7.693], [-5.778, 2.707, 7.744], [-1.909, 1.316, 9.557], [-3.847, 0.024, 9.586], [-9.651, 1.315, 9.573], [-7.712, 0.024, 9.593], [-11.551, 5.352, 9.674], [-5.778, 1.414, 9.751], [-3.659, 4.169, 11.518], [-7.899, 4.17, 11.528], [-1.973, 2.515, 11.552], [-9.597, 2.52, 11.57], [-5.779, 2.952, 11.668], [-0.02, 3.872, 11.601], [-2.754, 0.62, 12.975], [-8.784, 0.618, 12.988], [-5.766, 0.09, 13.076], [-11.528, 4.971, 13.73], [-11.46, 2.266, 13.871], [-5.739, 2.682, 14.168], [-2.791, 3.4, 14.542], [-8.662, 3.401, 14.572], [-4.337, 0.729, 15.727], [-7.11, 0.721, 15.749], [-1.405, 0.753, 15.782], [-10.093, 0.715, 15.812], [-11.506, 3.436, 17.042], [-5.722, 3.504, 17.107], [-2.846, 2.089, 17.735], [-8.62, 2.084, 17.719], [-2.844, 4.801, 17.67], [-8.613, 4.793, 17.667], [-11.53, 0.744, 18.788], [-5.738, 0.788, 18.781], [-10.053, 3.492, 19.722], [-4.222, 3.51, 19.75], [-1.413, 3.477, 19.744], [-7.234, 3.498, 19.731], [-8.651, 0.774, 20.686], [-2.819, 0.76, 20.72], [-11.521, 4.878, 21.644], [-5.746, 4.931, 21.576], [-11.474, 2.146, 21.688], [-5.719, 2.197, 21.612], [-8.689, 3.47, 22.646], [-2.824, 3.445, 22.518]]}, "structure_relaxed_in_r2scan": {"lattice_angstrom": [[0.0, 5.44, 0.0], [-11.539, 0.0, 0.0], [4.66, 0.29, 39.191]], "species": ["Au", "Au", "Au", "Au", "Ca", "Ca", "Au", "Au", "Au", "Ca", "Au", "Au", "Si", "Si", "Si", "Si", "Si", "Si", "Si", "Si", "Si", "Si", "Si", "Si", "Si", "Si", "Si", "Si", "Si", "Si", "Si", "Si", "Si", "Si", "Si", "Si", "Si", "Si", "Si", "Si", "Si", "Si", "Si", "Si", "Si", "Si", "Si", "Si", "Si", "Si", "Si", "Si", "Si", "Si", "Si", "Si", "Si", "Si", "Si", "Si", "Si", "Si", "Si", "Si", "Si", "Si", "Si", "Si", "Si", "Si", "Si", "Si", "Si", "Si", "Si", "Si", "Si", "Si", "Si", "Si", "Si", "Si", "Si", "Si", "Si", "Si", "Si", "Si", "Si", "Si", "Au", "Au", "Ca", "Au", "Au", "Au", "Ca", "Ca", "Au", "Au", "Au", "Au", "Ca", "Ca", "Au", "Au", "Au", "Au", "Au", "Au", "Au", "Au", "Au", "Au", "Ca", "Ca", "Au", "Au", "Au", "Au", "Au", "Au"], "cartesian_positions_angstrom": [[-0.352, 0.67, -15.745], [-3.132, 0.386, -15.634], [-8.914, 0.639, -15.641], [-6.1, 0.61, -15.547], [-10.482, 3.365, -14.84], [-4.55, 3.318, -14.687], [-7.578, 4.055, -14.138], [-1.878, 1.905, -13.681], [-1.463, 4.63, -13.657], [-7.63, 1.215, -12.989], [-4.624, 0.726, -12.96], [-10.642, 0.826, -12.969], [-7.659, 3.805, -11.691], [-11.519, 4.258, -11.572], [-1.956, 2.936, -11.534], [-3.884, 4.29, -11.539], [-9.793, 2.656, -11.547], [-5.536, 2.628, -11.534], [-7.69, 5.387, -9.775], [-1.933, 1.428, -9.657], [-9.625, 1.355, -9.602], [-5.752, 1.343, -9.59], [-0.021, 0.055, -9.59], [-3.828, 0.034, -9.542], [-7.692, 4.102, -7.755], [-1.917, 2.724, -7.694], [-5.788, 2.727, -7.692], [-9.597, 2.73, -7.696], [-11.543, 4.081, -7.702], [-3.838, 4.067, -7.67], [-1.918, 1.354, -5.775], [-9.613, 1.369, -5.771], [-5.774, 1.366, -5.768], [0.007, -0.002, -5.774], [-7.694, 0.004, -5.796], [-3.848, 0.002, -5.763], [0.0, 4.08, -3.846], [-7.693, 4.08, -3.846], [-3.846, 4.08, -3.846], [-9.616, 2.72, -3.846], [-5.77, 2.72, -3.846], [-1.923, 2.72, -3.846], [-9.616, 1.36, -1.923], [-5.77, 1.36, -1.923], [-1.923, 1.36, -1.923], [-7.693, 0.0, -1.923], [-3.846, 0.0, -1.923], [0.0, 0.0, -1.923], [-7.693, 4.08, 0.0], [-3.846, 4.08, 0.0], [0.0, 4.08, 0.0], [-5.77, 2.72, 0.0], [-1.923, 2.72, 0.0], [-9.616, 2.72, 0.0], [-5.77, 1.36, 1.923], [-1.923, 1.36, 1.923], [-9.616, 1.36, 1.923], [-3.846, 0.0, 1.923], [0.0, 0.0, 1.923], [-7.693, 0.0, 1.923], [-3.846, 4.08, 3.846], [0.0, 4.08, 3.846], [-7.693, 4.08, 3.846], [-1.923, 2.72, 3.846], [-9.616, 2.72, 3.846], [-5.77, 2.72, 3.846], [-1.93, 1.36, 5.767], [-9.615, 1.361, 5.768], [-5.773, 1.356, 5.794], [-0.002, 0.006, 5.778], [-7.693, -0.006, 5.767], [-3.852, -0.005, 5.767], [-1.918, 2.725, 7.684], [-3.866, 4.073, 7.689], [-7.683, 4.073, 7.689], [-9.63, 2.723, 7.687], [-11.543, 4.078, 7.702], [-5.774, 2.706, 7.744], [-1.904, 1.316, 9.564], [-3.844, 0.022, 9.585], [-9.647, 1.317, 9.571], [-7.709, 0.021, 9.585], [-11.545, 5.356, 9.684], [-5.777, 1.418, 9.758], [-3.67, 4.159, 11.515], [-7.881, 4.162, 11.517], [-1.972, 2.528, 11.555], [-9.584, 2.528, 11.563], [-5.778, 2.954, 11.688], [-0.01, 3.856, 11.603], [-2.75, 0.606, 12.926], [-8.791, 0.598, 12.934], [-5.764, 0.055, 13.116], [-11.527, 4.988, 13.715], [-11.477, 2.289, 13.972], [-5.726, 2.643, 14.177], [-2.784, 3.41, 14.572], [-8.663, 3.4, 14.578], [-4.327, 0.736, 15.748], [-7.129, 0.726, 15.753], [-1.392, 0.727, 15.808], [-10.067, 0.708, 15.799], [-11.501, 3.454, 17.007], [-5.723, 3.53, 17.115], [-2.851, 2.092, 17.741], [-8.618, 2.107, 17.717], [-2.832, 4.805, 17.692], [-8.624, 4.815, 17.681], [-11.546, 0.752, 18.808], [-5.725, 0.827, 18.805], [-10.071, 3.506, 19.699], [-4.208, 3.534, 19.76], [-1.407, 3.445, 19.745], [-7.244, 3.521, 19.724], [-8.655, 0.794, 20.654], [-2.819, 0.749, 20.707], [-11.529, 4.903, 21.602], [-5.771, 4.966, 21.548], [-11.436, 2.172, 21.688], [-5.722, 2.232, 21.581], [-8.711, 3.484, 22.636], [-2.784, 3.412, 22.482]]}}, {"contact_face": "(111)", "contact_strains_percent": [0.7, -1.3], "area_angstrom2": 104.6, "formula": "Au70Ca17Si130", "electron_barrier_eV": 0.69, "hole_barrier_eV": 0.43, "interface_energy_J_per_m2": 0.4, "k_mesh": [6, 2, 1], "largest_force_eV_per_angstrom": 0.045, "relaxation_settled": true, "thickest_mixed_layer_angstrom": 0.0, "contact_atoms": 87, "contact_atoms_over_3.6_angstrom_from_the_semiconductors": 61, "structure_from_the_learned_potential": {"lattice_angstrom": [[0.0, 5.44, 0.0], [-19.232, 0.0, 0.0], [-6.338, 1.186, 41.861]], "species": ["Au", "Au", "Au", "Au", "Au", "Au", "Au", "Au", "Au", "Au", "Au", "Au", "Au", "Au", "Ca", "Ca", "Au", "Ca", "Au", "Au", "Au", "Ca", "Ca", "Au", "Au", "Au", "Si", "Si", "Si", "Si", "Si", "Si", "Si", "Si", "Si", "Si", "Si", "Si", "Si", "Si", "Si", "Si", "Si", "Si", "Si", "Si", "Si", "Si", "Si", "Si", "Si", "Si", "Si", "Si", "Si", "Si", "Si", "Si", "Si", "Si", "Si", "Si", "Si", "Si", "Si", "Si", "Si", "Si", "Si", "Si", "Si", "Si", "Si", "Si", "Si", "Si", "Si", "Si", "Si", "Si", "Si", "Si", "Si", "Si", "Si", "Si", "Si", "Si", "Si", "Si", "Si", "Si", "Si", "Si", "Si", "Si", "Si", "Si", "Si", "Si", "Si", "Si", "Si", "Si", "Si", "Si", "Si", "Si", "Si", "Si", "Si", "Si", "Si", "Si", "Si", "Si", "Si", "Si", "Si", "Si", "Si", "Si", "Si", "Si", "Si", "Si", "Si", "Si", "Si", "Si", "Si", "Si", "Si", "Si", "Si", "Si", "Si", "Si", "Si", "Si", "Si", "Si", "Si", "Si", "Si", "Si", "Si", "Si", "Si", "Si", "Si", "Si", "Si", "Si", "Si", "Si", "Au", "Au", "Au", "Au", "Au", "Au", "Au", "Au", "Au", "Ca", "Ca", "Ca", "Ca", "Au", "Au", "Au", "Au", "Au", "Au", "Au", "Au", "Au", "Au", "Au", "Au", "Au", "Au", "Au", "Au", "Au", "Au", "Au", "Au", "Ca", "Ca", "Ca", "Ca", "Au", "Au", "Au", "Au", "Au", "Au", "Au", "Au", "Au", "Au", "Au", "Au", "Au", "Au", "Au", "Au", "Au", "Au", "Au", "Au", "Ca", "Ca", "Ca", "Ca"], "cartesian_positions_angstrom": [[-18.73, 5.041, -16.776], [-13.91, 2.273, -16.54], [-2.018, 3.301, -16.847], [-9.296, 2.002, -16.61], [-9.391, 4.709, -16.546], [-4.384, 1.857, -16.562], [-4.484, 4.566, -16.563], [-6.927, 0.541, -16.484], [-18.677, 2.285, -16.374], [-13.97, 4.916, -16.301], [-16.366, 0.858, -15.946], [-11.597, 0.758, -15.559], [-2.093, 0.503, -15.409], [-6.455, 3.106, -15.066], [-11.567, 3.5, -14.596], [-16.049, 3.511, -14.458], [-0.148, 4.071, -14.243], [-3.192, 3.192, -14.126], [-8.322, 4.859, -13.919], [-8.815, 2.115, -13.846], [-13.582, 1.5, -13.708], [-5.596, 0.416, -13.713], [-19.02, 1.292, -13.484], [-16.163, 0.766, -12.891], [-10.832, 0.533, -12.855], [-2.747, 0.562, -12.669], [-5.699, 2.784, -11.76], [0.005, 3.87, -11.758], [-13.523, 2.809, -11.689], [-7.715, 4.073, -11.658], [-9.657, 2.682, -11.583], [-15.42, 4.254, -11.552], [-17.156, 2.649, -11.529], [-11.54, 4.122, -11.505], [-1.978, 2.581, -11.414], [-3.776, 4.147, -11.396], [-5.752, 1.444, -9.74], [-19.204, 5.357, -9.758], [-7.67, 0.034, -9.727], [-13.468, 1.438, -9.696], [-9.609, 1.355, -9.643], [-11.56, 0.035, -9.592], [-17.301, 1.333, -9.6], [-15.359, 0.03, -9.563], [-3.862, 0.033, -9.5], [-1.888, 1.288, -9.503], [-7.677, 4.118, -7.76], [-5.786, 2.715, -7.731], [-19.21, 4.069, -7.749], [-13.45, 2.725, -7.708], [-9.603, 2.748, -7.73], [-17.307, 2.702, -7.686], [-15.373, 4.069, -7.679], [-11.542, 4.098, -7.68], [-1.899, 2.718, -7.646], [-3.858, 4.053, -7.644], [-13.456, 1.359, -5.777], [-9.604, 1.381, -5.789], [-5.78, 1.364, -5.785], [-1.913, 1.347, -5.746], [-17.305, 1.354, -5.76], [-11.528, 0.012, -5.761], [-7.694, -0.003, -5.792], [-3.853, 0.004, -5.752], [0.01, -0.01, -5.795], [-15.382, -0.004, -5.764], [-11.539, 4.08, -3.846], [-7.693, 4.08, -3.846], [-3.846, 4.08, -3.846], [0.0, 4.08, -3.846], [-15.386, 4.08, -3.846], [-9.616, 2.72, -3.846], [-5.77, 2.72, -3.846], [-1.923, 2.72, -3.846], [-17.309, 2.72, -3.846], [-13.462, 2.72, -3.846], [-9.616, 1.36, -1.923], [-5.77, 1.36, -1.923], [-1.923, 1.36, -1.923], [-17.309, 1.36, -1.923], [-13.462, 1.36, -1.923], [-7.693, 0.0, -1.923], [-3.846, 0.0, -1.923], [-19.232, 0.0, -1.923], [-15.386, 0.0, -1.923], [-11.539, 0.0, -1.923], [-7.693, 4.08, 0.0], [-3.846, 4.08, 0.0], [0.0, 4.08, 0.0], [-15.386, 4.08, 0.0], [-11.539, 4.08, 0.0], [-5.77, 2.72, 0.0], [-1.923, 2.72, 0.0], [-17.309, 2.72, 0.0], [-13.462, 2.72, 0.0], [-9.616, 2.72, 0.0], [-5.77, 1.36, 1.923], [-1.923, 1.36, 1.923], [-17.309, 1.36, 1.923], [-13.462, 1.36, 1.923], [-9.616, 1.36, 1.923], [-3.846, 0.0, 1.923], [-19.232, 0.0, 1.923], [-15.386, 0.0, 1.923], [-11.539, 0.0, 1.923], [-7.693, 0.0, 1.923], [-3.846, 4.08, 3.846], [0.0, 4.08, 3.846], [-15.386, 4.08, 3.846], [-11.539, 4.08, 3.846], [-7.693, 4.08, 3.846], [-1.923, 2.72, 3.846], [-17.309, 2.72, 3.846], [-13.462, 2.72, 3.846], [-9.616, 2.72, 3.846], [-5.77, 2.72, 3.846], [-1.928, 1.356, 5.746], [-17.302, 1.356, 5.775], [-13.461, 1.356, 5.775], [-9.624, 1.35, 5.767], [-5.781, 1.36, 5.775], [0.004, 0.004, 5.769], [-15.381, -0.012, 5.78], [-11.545, -0.013, 5.785], [-7.701, -0.008, 5.77], [-3.861, 0.004, 5.769], [-1.94, 2.759, 7.624], [-7.71, 4.062, 7.687], [-19.218, 4.084, 7.698], [-3.883, 4.095, 7.703], [-15.381, 4.06, 7.708], [-5.789, 2.714, 7.71], [-17.304, 2.713, 7.708], [-11.535, 4.057, 7.715], [-9.63, 2.689, 7.704], [-13.453, 2.688, 7.725], [-1.951, 1.348, 9.481], [-19.215, 0.049, 9.605], [-7.714, -0.007, 9.595], [-3.896, 0.034, 9.63], [-13.442, 1.258, 9.617], [-15.395, 5.425, 9.628], [-17.28, 1.394, 9.667], [-5.827, 1.398, 9.675], [-9.631, 1.341, 9.646], [-11.517, 5.348, 9.696], [-1.964, 2.786, 11.305], [-19.249, 4.06, 11.492], [-3.898, 4.062, 11.529], [-15.299, 4.095, 11.556], [-13.548, 2.544, 11.562], [-7.78, 4.213, 11.594], [-11.556, 3.864, 11.586], [-17.272, 2.764, 11.622], [-5.859, 2.762, 11.642], [-9.521, 2.608, 11.65], [-1.346, 0.787, 12.352], [-8.478, 0.785, 12.929], [-13.514, 4.634, 13.321], [-14.474, 1.774, 13.677], [-17.806, 1.779, 13.724], [-10.598, 4.567, 13.69], [-5.457, 1.711, 13.747], [-3.637, 4.815, 13.768], [-0.128, 4.459, 13.906], [-11.606, 1.821, 14.5], [-16.355, 4.497, 14.58], [-6.724, 4.373, 14.602], [-2.077, 2.048, 14.787], [-9.186, 0.415, 15.921], [-9.231, 3.152, 16.08], [-13.996, 0.432, 16.166], [-18.78, 0.511, 16.2], [-4.42, 0.522, 16.212], [-16.351, 1.803, 16.207], [-13.992, 3.144, 16.196], [-4.454, 3.222, 16.332], [-1.955, 4.673, 16.246], [-6.826, 1.771, 16.245], [-18.793, 3.236, 16.318], [-11.589, 4.526, 16.296], [-6.849, 4.523, 17.906], [-1.991, 1.883, 18.033], [-16.418, 4.526, 17.952], [-11.627, 1.786, 17.872], [-8.565, 1.735, 18.384], [-3.491, 4.645, 18.514], [-17.999, 1.813, 18.506], [-13.273, 4.514, 18.488], [-5.228, 1.838, 19.066], [-0.393, 4.562, 19.137], [-14.825, 1.8, 19.061], [-10.055, 4.493, 19.007], [-7.621, 3.15, 20.666], [-2.832, 0.504, 20.893], [-17.227, 3.182, 20.766], [-12.438, 0.433, 20.74], [-7.636, 0.414, 20.664], [-2.801, 3.209, 20.826], [-17.228, 0.453, 20.764], [-12.446, 3.15, 20.769], [-5.212, 4.535, 20.637], [-0.432, 1.824, 20.801], [-14.845, 4.525, 20.814], [-10.047, 1.795, 20.742], [-5.119, 1.9, 22.522], [-0.406, 4.562, 22.562], [-14.854, 1.8, 22.518], [-10.043, 4.495, 22.399], [-6.604, 4.516, 22.944], [-2.061, 1.896, 23.215], [-16.589, 4.554, 23.094], [-11.676, 1.745, 23.032], [-3.505, 4.615, 23.592], [-18.064, 1.83, 23.408], [-13.284, 4.484, 23.601], [-8.39, 1.786, 23.377]]}, "structure_relaxed_in_r2scan": {"lattice_angstrom": [[0.0, 5.44, 0.0], [-19.232, 0.0, 0.0], [-6.337, 1.196, 41.822]], "species": ["Au", "Au", "Au", "Au", "Au", "Au", "Au", "Au", "Au", "Au", "Au", "Au", "Au", "Au", "Ca", "Ca", "Au", "Ca", "Au", "Au", "Au", "Ca", "Ca", "Au", "Au", "Au", "Si", "Si", "Si", "Si", "Si", "Si", "Si", "Si", "Si", "Si", "Si", "Si", "Si", "Si", "Si", "Si", "Si", "Si", "Si", "Si", "Si", "Si", "Si", "Si", "Si", "Si", "Si", "Si", "Si", "Si", "Si", "Si", "Si", "Si", "Si", "Si", "Si", "Si", "Si", "Si", "Si", "Si", "Si", "Si", "Si", "Si", "Si", "Si", "Si", "Si", "Si", "Si", "Si", "Si", "Si", "Si", "Si", "Si", "Si", "Si", "Si", "Si", "Si", "Si", "Si", "Si", "Si", "Si", "Si", "Si", "Si", "Si", "Si", "Si", "Si", "Si", "Si", "Si", "Si", "Si", "Si", "Si", "Si", "Si", "Si", "Si", "Si", "Si", "Si", "Si", "Si", "Si", "Si", "Si", "Si", "Si", "Si", "Si", "Si", "Si", "Si", "Si", "Si", "Si", "Si", "Si", "Si", "Si", "Si", "Si", "Si", "Si", "Si", "Si", "Si", "Si", "Si", "Si", "Si", "Si", "Si", "Si", "Si", "Si", "Si", "Si", "Si", "Si", "Si", "Si", "Au", "Au", "Au", "Au", "Au", "Au", "Au", "Au", "Au", "Ca", "Ca", "Ca", "Ca", "Au", "Au", "Au", "Au", "Au", "Au", "Au", "Au", "Au", "Au", "Au", "Au", "Au", "Au", "Au", "Au", "Au", "Au", "Au", "Au", "Ca", "Ca", "Ca", "Ca", "Au", "Au", "Au", "Au", "Au", "Au", "Au", "Au", "Au", "Au", "Au", "Au", "Au", "Au", "Au", "Au", "Au", "Au", "Au", "Au", "Ca", "Ca", "Ca", "Ca"], "cartesian_positions_angstrom": [[-18.765, 5.03, -16.792], [-13.939, 2.267, -16.517], [-2.044, 3.333, -16.885], [-9.294, 1.973, -16.616], [-9.405, 4.682, -16.499], [-4.386, 1.849, -16.536], [-4.512, 4.562, -16.514], [-6.94, 0.524, -16.475], [-18.727, 2.283, -16.323], [-14.009, 4.92, -16.248], [-16.409, 0.845, -15.936], [-11.613, 0.768, -15.554], [-2.09, 0.518, -15.425], [-6.473, 3.068, -15.054], [-11.607, 3.505, -14.577], [-16.032, 3.493, -14.439], [-0.098, 4.071, -14.24], [-3.153, 3.2, -14.132], [-8.308, 4.884, -13.896], [-8.883, 2.152, -13.865], [-13.589, 1.474, -13.679], [-5.589, 0.39, -13.718], [-19.026, 1.295, -13.456], [-16.173, 0.75, -12.84], [-10.823, 0.54, -12.814], [-2.762, 0.57, -12.641], [-5.711, 2.778, -11.792], [0.023, 3.881, -11.757], [-13.516, 2.803, -11.681], [-7.705, 4.091, -11.653], [-9.648, 2.703, -11.578], [-15.41, 4.239, -11.537], [-17.148, 2.651, -11.519], [-11.538, 4.12, -11.502], [-1.959, 2.596, -11.425], [-3.784, 4.124, -11.414], [-5.75, 1.451, -9.744], [-19.2, 5.35, -9.752], [-7.665, 0.042, -9.721], [-13.46, 1.44, -9.69], [-9.615, 1.35, -9.649], [-11.565, 0.025, -9.585], [-17.296, 1.329, -9.593], [-15.347, 0.03, -9.561], [-3.863, 0.029, -9.524], [-1.885, 1.289, -9.517], [-7.676, 4.12, -7.762], [-5.786, 2.716, -7.739], [-19.209, 4.071, -7.741], [-13.448, 2.724, -7.709], [-9.601, 2.749, -7.736], [-17.307, 2.703, -7.683], [-15.371, 4.068, -7.678], [-11.541, 4.096, -7.676], [-1.896, 2.72, -7.655], [-3.858, 4.055, -7.656], [-13.456, 1.358, -5.78], [-9.603, 1.382, -5.794], [-5.779, 1.364, -5.791], [-1.914, 1.352, -5.752], [-17.304, 1.355, -5.76], [-11.526, 0.012, -5.761], [-7.694, -0.002, -5.793], [-3.85, 0.003, -5.759], [0.009, -0.005, -5.794], [-15.38, -0.004, -5.764], [-11.539, 4.08, -3.846], [-7.693, 4.08, -3.846], [-3.846, 4.08, -3.846], [0.0, 4.08, -3.846], [-15.386, 4.08, -3.846], [-9.616, 2.72, -3.846], [-5.77, 2.72, -3.846], [-1.923, 2.72, -3.846], [-17.309, 2.72, -3.846], [-13.462, 2.72, -3.846], [-9.616, 1.36, -1.923], [-5.77, 1.36, -1.923], [-1.923, 1.36, -1.923], [-17.309, 1.36, -1.923], [-13.462, 1.36, -1.923], [-7.693, 0.0, -1.923], [-3.846, 0.0, -1.923], [-19.232, 0.0, -1.923], [-15.386, 0.0, -1.923], [-11.539, 0.0, -1.923], [-7.693, 4.08, 0.0], [-3.846, 4.08, 0.0], [0.0, 4.08, 0.0], [-15.386, 4.08, 0.0], [-11.539, 4.08, 0.0], [-5.77, 2.72, 0.0], [-1.923, 2.72, 0.0], [-17.309, 2.72, 0.0], [-13.462, 2.72, 0.0], [-9.616, 2.72, 0.0], [-5.77, 1.36, 1.923], [-1.923, 1.36, 1.923], [-17.309, 1.36, 1.923], [-13.462, 1.36, 1.923], [-9.616, 1.36, 1.923], [-3.846, 0.0, 1.923], [-19.232, 0.0, 1.923], [-15.386, 0.0, 1.923], [-11.539, 0.0, 1.923], [-7.693, 0.0, 1.923], [-3.846, 4.08, 3.846], [0.0, 4.08, 3.846], [-15.386, 4.08, 3.846], [-11.539, 4.08, 3.846], [-7.693, 4.08, 3.846], [-1.923, 2.72, 3.846], [-17.309, 2.72, 3.846], [-13.462, 2.72, 3.846], [-9.616, 2.72, 3.846], [-5.77, 2.72, 3.846], [-1.926, 1.36, 5.747], [-17.298, 1.357, 5.778], [-13.458, 1.359, 5.78], [-9.619, 1.349, 5.769], [-5.78, 1.359, 5.779], [0.007, 0.009, 5.769], [-15.375, -0.009, 5.782], [-11.54, -0.012, 5.787], [-7.698, -0.012, 5.773], [-3.858, 0.006, 5.772], [-1.932, 2.766, 7.623], [-7.701, 4.057, 7.693], [-19.211, 4.094, 7.696], [-3.879, 4.095, 7.706], [-15.376, 4.068, 7.713], [-5.78, 2.707, 7.718], [-17.298, 2.725, 7.704], [-11.527, 4.056, 7.719], [-9.623, 2.684, 7.708], [-13.446, 2.696, 7.728], [-1.946, 1.356, 9.476], [-19.204, 0.065, 9.601], [-7.694, -0.028, 9.611], [-3.879, 0.03, 9.631], [-13.428, 1.264, 9.617], [-15.393, 5.446, 9.628], [-17.274, 1.417, 9.663], [-5.812, 1.387, 9.68], [-9.616, 1.329, 9.645], [-11.506, 5.346, 9.696], [-1.942, 2.776, 11.318], [-19.253, 4.08, 11.489], [-3.868, 4.064, 11.531], [-15.285, 4.101, 11.54], [-13.532, 2.565, 11.562], [-7.758, 4.179, 11.614], [-11.538, 3.864, 11.578], [-17.266, 2.781, 11.622], [-5.822, 2.757, 11.634], [-9.518, 2.608, 11.638], [-1.224, 0.82, 12.382], [-8.548, 0.723, 12.852], [-13.593, 4.631, 13.347], [-14.428, 1.778, 13.691], [-17.801, 1.784, 13.723], [-10.687, 4.601, 13.711], [-5.428, 1.739, 13.76], [-3.608, 4.846, 13.758], [-0.113, 4.413, 13.925], [-11.587, 1.864, 14.492], [-16.369, 4.499, 14.597], [-6.71, 4.404, 14.578], [-2.093, 2.044, 14.805], [-9.187, 0.447, 15.88], [-9.219, 3.185, 16.065], [-14.013, 0.433, 16.173], [-18.776, 0.501, 16.199], [-4.426, 0.529, 16.206], [-16.368, 1.815, 16.22], [-13.994, 3.149, 16.202], [-4.458, 3.241, 16.345], [-1.969, 4.68, 16.224], [-6.827, 1.792, 16.256], [-18.824, 3.222, 16.343], [-11.585, 4.553, 16.334], [-6.869, 4.543, 17.887], [-2.007, 1.885, 18.057], [-16.452, 4.516, 17.963], [-11.66, 1.797, 17.866], [-8.614, 1.735, 18.351], [-3.458, 4.684, 18.508], [-18.019, 1.809, 18.518], [-13.294, 4.522, 18.489], [-5.214, 1.846, 19.064], [-0.397, 4.563, 19.15], [-14.836, 1.804, 19.068], [-10.077, 4.495, 19.019], [-7.632, 3.155, 20.61], [-2.858, 0.498, 20.917], [-17.231, 3.177, 20.772], [-12.446, 0.435, 20.732], [-7.648, 0.414, 20.623], [-2.819, 3.204, 20.805], [-17.228, 0.447, 20.754], [-12.459, 3.147, 20.764], [-5.227, 4.54, 20.592], [-0.442, 1.817, 20.811], [-14.848, 4.524, 20.833], [-10.056, 1.801, 20.716], [-5.108, 1.901, 22.487], [-0.4, 4.553, 22.538], [-14.855, 1.789, 22.522], [-10.08, 4.502, 22.374], [-6.582, 4.476, 22.899], [-2.046, 1.904, 23.189], [-16.618, 4.569, 23.086], [-11.644, 1.743, 23.01], [-3.505, 4.614, 23.626], [-18.08, 1.824, 23.41], [-13.274, 4.478, 23.597], [-8.366, 1.804, 23.34]]}}, {"contact_face": "(110)", "contact_strains_percent": [-1.3, -1.3], "area_angstrom2": 41.8, "formula": "Au22Ca5Si50", "electron_barrier_eV": 0.7, "hole_barrier_eV": 0.42, "interface_energy_J_per_m2": 0.52, "k_mesh": [6, 4, 1], "largest_force_eV_per_angstrom": 0.057, "relaxation_settled": true, "thickest_mixed_layer_angstrom": 0.9, "contact_atoms": 27, "contact_atoms_over_3.6_angstrom_from_the_semiconductors": 16, "structure_from_the_learned_potential": {"lattice_angstrom": [[0.0, 5.44, 0.0], [-7.693, 0.0, 0.0], [-2.997, 2.71, 37.244]], "species": ["Au", "Au", "Ca", "Au", "Au", "Au", "Au", "Si", "Si", "Si", "Si", "Si", "Si", "Si", "Si", "Si", "Si", "Si", "Si", "Si", "Si", "Si", "Si", "Si", "Si", "Si", "Si", "Si", "Si", "Si", "Si", "Si", "Si", "Si", "Si", "Si", "Si", "Si", "Si", "Si", "Si", "Si", "Si", "Si", "Si", "Si", "Si", "Si", "Si", "Si", "Si", "Si", "Si", "Si", "Si", "Au", "Si", "Si", "Ca", "Au", "Au", "Au", "Au", "Ca", "Au", "Au", "Au", "Au", "Ca", "Au", "Au", "Au", "Au", "Au", "Ca", "Au", "Au"], "cartesian_positions_angstrom": [[-5.154, 0.557, -15.616], [-0.889, 3.32, -15.516], [-3.913, 3.36, -14.372], [-6.674, 2.248, -13.862], [-7.187, 5.0, -13.805], [-1.798, 1.284, -13.519], [-4.548, 0.578, -12.871], [-7.668, 4.036, -11.636], [-1.954, 2.748, -11.617], [-5.698, 2.679, -11.561], [-3.856, 4.171, -11.461], [-0.002, 5.438, -9.698], [-1.918, 1.387, -9.664], [-5.766, 1.344, -9.623], [-3.828, 0.02, -9.527], [0.001, 4.104, -7.731], [-1.904, 2.721, -7.708], [-5.779, 2.729, -7.706], [-3.834, 4.064, -7.651], [-5.772, 1.365, -5.776], [-1.914, 1.362, -5.776], [-3.844, 0.008, -5.756], [0.003, -0.0, -5.78], [-3.846, 4.08, -3.846], [0.0, 4.08, -3.846], [-1.923, 2.72, -3.846], [-5.77, 2.72, -3.846], [-1.923, 1.36, -1.923], [-5.77, 1.36, -1.923], [0.0, 0.0, -1.923], [-3.846, 0.0, -1.923], [0.0, 4.08, 0.0], [-3.846, 4.08, 0.0], [-5.77, 2.72, 0.0], [-1.923, 2.72, 0.0], [-5.77, 1.36, 1.923], [-1.923, 1.36, 1.923], [-3.846, 0.0, 1.923], [0.0, 0.0, 1.923], [-3.846, 4.08, 3.846], [0.0, 4.08, 3.846], [-1.923, 2.72, 3.846], [-5.77, 2.72, 3.846], [-1.934, 1.382, 5.807], [-5.767, 1.342, 5.752], [-0.021, 0.013, 5.753], [-3.836, -0.009, 5.776], [-0.019, 4.071, 7.654], [-5.778, 2.73, 7.642], [-3.855, 4.086, 7.717], [-1.929, 2.697, 7.8], [-5.814, 1.472, 9.604], [-7.618, 5.333, 9.611], [-3.904, 0.023, 9.645], [-1.918, 1.297, 9.768], [-6.389, 3.511, 10.95], [-4.105, 4.158, 11.62], [-2.454, 2.385, 11.881], [-7.258, 0.822, 12.294], [-3.708, 0.616, 13.16], [-0.632, 3.423, 13.191], [-5.996, 4.711, 14.49], [-5.967, 2.009, 14.687], [-3.156, 3.346, 14.824], [-1.204, 0.562, 14.89], [-4.078, 0.575, 16.053], [-0.202, 3.391, 16.03], [-5.048, 3.345, 17.509], [-6.928, 0.619, 17.458], [-2.159, 4.686, 17.552], [-2.133, 1.971, 17.487], [-0.142, 3.329, 18.848], [-4.095, 0.642, 18.886], [-1.198, 0.622, 20.293], [-3.121, 3.345, 20.265], [-5.958, 1.994, 20.367], [-5.992, 4.697, 20.358]]}, "structure_relaxed_in_r2scan": {"lattice_angstrom": [[0.0, 5.44, 0.0], [-7.693, 0.0, 0.0], [-3.002, 2.738, 37.16]], "species": ["Au", "Au", "Ca", "Au", "Au", "Au", "Au", "Si", "Si", "Si", "Si", "Si", "Si", "Si", "Si", "Si", "Si", "Si", "Si", "Si", "Si", "Si", "Si", "Si", "Si", "Si", "Si", "Si", "Si", "Si", "Si", "Si", "Si", "Si", "Si", "Si", "Si", "Si", "Si", "Si", "Si", "Si", "Si", "Si", "Si", "Si", "Si", "Si", "Si", "Si", "Si", "Si", "Si", "Si", "Si", "Au", "Si", "Si", "Ca", "Au", "Au", "Au", "Au", "Ca", "Au", "Au", "Au", "Au", "Ca", "Au", "Au", "Au", "Au", "Au", "Ca", "Au", "Au"], "cartesian_positions_angstrom": [[-5.152, 0.488, -15.601], [-0.888, 3.273, -15.489], [-3.859, 3.367, -14.329], [-6.573, 2.284, -13.914], [-7.183, 5.025, -13.785], [-1.775, 1.278, -13.509], [-4.592, 0.586, -12.808], [-7.699, 4.041, -11.634], [-1.967, 2.738, -11.623], [-5.722, 2.708, -11.566], [-3.872, 4.166, -11.455], [-0.014, 5.447, -9.7], [-1.934, 1.391, -9.667], [-5.773, 1.344, -9.638], [-3.836, 0.014, -9.526], [-0.004, 4.105, -7.739], [-1.909, 2.722, -7.712], [-5.786, 2.727, -7.717], [-3.841, 4.062, -7.653], [-5.778, 1.367, -5.782], [-1.914, 1.362, -5.78], [-3.848, 0.008, -5.758], [0.001, -0.004, -5.784], [-3.846, 4.08, -3.846], [0.0, 4.08, -3.846], [-1.923, 2.72, -3.846], [-5.77, 2.72, -3.846], [-1.923, 1.36, -1.923], [-5.77, 1.36, -1.923], [0.0, 0.0, -1.923], [-3.846, 0.0, -1.923], [0.0, 4.08, 0.0], [-3.846, 4.08, 0.0], [-5.77, 2.72, 0.0], [-1.923, 2.72, 0.0], [-5.77, 1.36, 1.923], [-1.923, 1.36, 1.923], [-3.846, 0.0, 1.923], [0.0, 0.0, 1.923], [-3.846, 4.08, 3.846], [0.0, 4.08, 3.846], [-1.923, 2.72, 3.846], [-5.77, 2.72, 3.846], [-1.927, 1.391, 5.814], [-5.757, 1.344, 5.759], [-0.015, 0.016, 5.758], [-3.823, -0.007, 5.78], [0.001, 4.083, 7.664], [-5.759, 2.732, 7.656], [-3.841, 4.093, 7.719], [-1.912, 2.705, 7.808], [-5.781, 1.49, 9.638], [-7.592, 5.346, 9.634], [-3.88, 0.032, 9.645], [-1.893, 1.307, 9.776], [-6.416, 3.499, 10.976], [-4.098, 4.154, 11.611], [-2.475, 2.398, 11.876], [-7.295, 0.855, 12.306], [-3.754, 0.635, 13.16], [-0.66, 3.473, 13.171], [-6.014, 4.696, 14.462], [-5.952, 2.004, 14.718], [-3.182, 3.316, 14.8], [-1.201, 0.532, 14.945], [-4.093, 0.511, 16.057], [-0.253, 3.358, 15.968], [-5.025, 3.328, 17.491], [-6.93, 0.584, 17.433], [-2.165, 4.661, 17.575], [-2.132, 1.941, 17.456], [-0.127, 3.291, 18.798], [-4.126, 0.651, 18.84], [-1.184, 0.609, 20.228], [-3.141, 3.33, 20.249], [-5.946, 1.997, 20.346], [-6.001, 4.685, 20.317]]}}, {"contact_face": "(100)", "contact_strains_percent": [-1.3, -7.0], "area_angstrom2": 83.7, "formula": "Au51Ca13Si112", "electron_barrier_eV": 0.7, "hole_barrier_eV": 0.42, "interface_energy_J_per_m2": 0.31, "rough_electron_barriers_at_the_semiconductors_upper_and_lower_faces_from_the_field_in_its_middle_eV": [0.6, 0.8], "k_mesh": [4, 4, 1], "largest_force_eV_per_angstrom": 0.064, "relaxation_settled": true, "thickest_mixed_layer_angstrom": 0.0, "contact_atoms": 64, "contact_atoms_over_3.6_angstrom_from_the_semiconductors": 45, "structure_from_the_learned_potential": {"lattice_angstrom": [[-7.693, 0.0, 0.0], [-3.846, -10.879, 0.0], [1.472, 1.03, 42.843]], "species": ["Au", "Au", "Au", "Au", "Au", "Au", "Au", "Au", "Ca", "Ca", "Ca", "Au", "Au", "Au", "Au", "Au", "Au", "Si", "Si", "Si", "Si", "Si", "Si", "Si", "Si", "Si", "Si", "Si", "Si", "Si", "Si", "Si", "Si", "Si", "Si", "Si", "Si", "Si", "Si", "Si", "Si", "Si", "Si", "Si", "Si", "Si", "Si", "Si", "Si", "Si", "Si", "Si", "Si", "Si", "Si", "Si", "Si", "Si", "Si", "Si", "Si", "Si", "Si", "Si", "Si", "Si", "Si", "Si", "Si", "Si", "Si", "Si", "Si", "Si", "Si", "Si", "Si", "Si", "Si", "Si", "Si", "Si", "Si", "Si", "Si", "Si", "Si", "Si", "Si", "Si", "Si", "Si", "Si", "Si", "Si", "Si", "Si", "Si", "Si", "Si", "Si", "Si", "Si", "Si", "Si", "Si", "Si", "Si", "Si", "Si", "Si", "Si", "Si", "Si", "Si", "Si", "Si", "Si", "Si", "Si", "Si", "Si", "Si", "Si", "Si", "Si", "Si", "Si", "Si", "Au", "Au", "Au", "Au", "Ca", "Au", "Ca", "Au", "Ca", "Ca", "Au", "Au", "Au", "Au", "Au", "Au", "Au", "Au", "Au", "Au", "Ca", "Ca", "Ca", "Au", "Au", "Au", "Au", "Au", "Au", "Au", "Au", "Au", "Au", "Au", "Au", "Au", "Au", "Au", "Ca", "Ca", "Ca", "Au", "Au", "Au", "Au", "Au", "Au"], "cartesian_positions_angstrom": [[-6.378, -10.663, -18.815], [-6.412, -3.538, -18.658], [-2.511, -7.123, -18.122], [-7.345, -1.029, -17.876], [-7.542, -8.438, -17.525], [-3.776, -4.265, -17.554], [-5.711, -6.173, -17.262], [-2.013, -2.182, -17.296], [-8.512, -5.016, -16.418], [-4.632, -9.316, -16.451], [-4.713, -0.416, -16.59], [-5.847, -3.389, -15.897], [-9.471, -8.427, -15.628], [-3.569, -6.348, -15.602], [-7.798, -1.505, -15.234], [-6.719, -7.45, -14.85], [-2.891, -2.031, -14.669], [-9.594, -9.604, -13.571], [-5.75, -4.039, -13.575], [-1.859, -4.028, -13.514], [-7.597, -5.507, -13.518], [-5.876, -9.371, -13.507], [-3.927, -10.792, -13.495], [-3.78, -0.09, -13.478], [-3.791, -5.37, -13.464], [-9.583, -8.186, -11.63], [-5.778, -2.675, -11.625], [-3.82, -6.81, -11.589], [-7.707, -1.303, -11.567], [-7.692, -6.773, -11.533], [-5.77, -8.133, -11.518], [-1.884, -2.734, -11.531], [-3.819, -1.371, -11.518], [-5.768, -4.063, -9.685], [-9.599, -9.507, -9.656], [-3.836, -5.437, -9.654], [-7.691, -5.43, -9.606], [-11.528, -10.863, -9.616], [-5.759, -9.509, -9.605], [-1.911, -4.077, -9.601], [-3.834, 0.004, -9.604], [-5.76, -2.726, -7.723], [-9.611, -8.15, -7.718], [-3.843, -6.786, -7.71], [-1.92, -2.711, -7.686], [-7.68, -1.358, -7.7], [-5.761, -8.155, -7.683], [-7.682, -6.794, -7.689], [-3.844, -1.353, -7.684], [-9.614, -9.509, -5.782], [-5.763, -9.52, -5.766], [-5.765, -4.075, -5.782], [-1.919, -4.076, -5.768], [-7.69, -5.437, -5.766], [-3.842, -5.438, -5.774], [-3.847, 0.006, -5.764], [0.008, -0.001, -5.772], [-7.693, -6.8, -3.846], [-3.846, -6.8, -3.846], [-3.846, -1.36, -3.846], [-7.693, -1.36, -3.846], [-5.77, -2.72, -3.846], [-1.923, -2.72, -3.846], [-5.77, -8.159, -3.846], [-9.616, -8.159, -3.846], [-5.77, -4.08, -1.923], [-1.923, -4.08, -1.923], [-5.77, -9.519, -1.923], [-9.616, -9.519, -1.923], [-3.846, 0.0, -1.923], [0.0, 0.0, -1.923], [-3.846, -5.44, -1.923], [-7.693, -5.44, -1.923], [-3.846, -1.36, 0.0], [-7.693, -1.36, 0.0], [-3.846, -6.8, 0.0], [-7.693, -6.8, 0.0], [-5.77, -8.159, 0.0], [-9.616, -8.159, 0.0], [-1.923, -2.72, 0.0], [-5.77, -2.72, 0.0], [-5.77, -9.519, 1.923], [-9.616, -9.519, 1.923], [-1.923, -4.08, 1.923], [-5.77, -4.08, 1.923], [-3.846, -5.44, 1.923], [-7.693, -5.44, 1.923], [0.0, 0.0, 1.923], [-3.846, 0.0, 1.923], [-3.846, -6.8, 3.846], [-7.693, -6.8, 3.846], [-7.693, -1.36, 3.846], [-3.846, -1.36, 3.846], [-1.923, -2.72, 3.846], [-5.77, -2.72, 3.846], [-9.616, -8.159, 3.846], [-5.77, -8.159, 3.846], [-1.93, -4.09, 5.755], [-5.766, -4.082, 5.766], [-9.613, -9.522, 5.766], [-5.782, -9.524, 5.771], [-0.004, 0.007, 5.759], [-3.85, -0.018, 5.806], [-7.696, -5.442, 5.79], [-3.852, -5.451, 5.772], [-1.911, -2.73, 7.666], [-7.69, -1.372, 7.661], [-9.626, -8.174, 7.693], [-5.762, -2.722, 7.688], [-5.805, -8.159, 7.689], [-7.715, -6.797, 7.736], [-3.87, -6.822, 7.692], [-3.827, -1.358, 7.778], [-3.901, -10.867, 9.551], [-1.921, -4.114, 9.559], [-9.625, -9.567, 9.593], [-5.803, -4.077, 9.612], [-3.86, -5.432, 9.592], [-7.688, -5.496, 9.727], [-5.762, -9.452, 9.653], [-3.826, -0.004, 9.766], [-7.894, -1.193, 11.56], [-2.041, -2.807, 11.496], [-5.922, -2.572, 11.411], [-9.567, -8.215, 11.499], [-3.68, -6.669, 11.589], [-5.576, -8.154, 11.654], [-7.6, -6.906, 11.713], [-3.925, -1.408, 11.766], [-4.777, -10.085, 12.931], [-7.581, -3.615, 12.803], [-9.741, -9.897, 13.164], [-2.35, -4.961, 12.808], [-4.871, -4.306, 13.999], [-7.665, -6.129, 14.003], [-7.224, -9.053, 14.308], [-4.47, -1.148, 14.115], [-1.578, -1.679, 14.477], [-3.255, -7.626, 14.622], [-7.351, -3.804, 15.573], [-9.786, -10.485, 15.989], [-8.849, -6.069, 16.516], [-4.887, -9.777, 16.121], [-4.869, -2.438, 16.451], [-2.085, -3.3, 17.018], [-5.991, -6.963, 16.257], [-3.926, -5.296, 16.712], [-7.725, -1.498, 17.052], [-8.074, -8.752, 17.146], [-6.863, -4.247, 18.429], [-2.984, -0.564, 18.076], [-2.978, -7.768, 18.325], [-0.051, 0.374, 19.042], [-7.745, -6.961, 19.326], [-4.086, -3.473, 19.049], [-5.798, -1.389, 19.113], [-5.769, -8.581, 18.716], [-2.034, -5.089, 19.276], [-1.03, -2.352, 20.218], [-8.77, -9.642, 20.035], [-4.943, -6.011, 20.23], [-3.817, -1.546, 21.069], [-3.994, -8.626, 21.152], [-7.829, -4.99, 21.368], [-2.11, 0.471, 20.944], [-9.684, -6.927, 21.388], [-5.785, -3.3, 21.389], [-2.981, -4.226, 22.366], [-6.799, -0.494, 22.039], [-6.822, -7.785, 22.218], [-3.933, 0.415, 23.112], [-3.982, -6.944, 23.431], [-7.783, -3.192, 23.522], [-1.964, -1.361, 23.144], [-9.57, -8.576, 23.558], [-6.03, -5.191, 23.51]]}, "structure_relaxed_in_r2scan": {"lattice_angstrom": [[-7.693, 0.0, 0.0], [-3.846, -10.879, 0.0], [1.315, 1.127, 42.747]], "species": ["Au", "Au", "Au", "Au", "Au", "Au", "Au", "Au", "Ca", "Ca", "Ca", "Au", "Au", "Au", "Au", "Au", "Au", "Si", "Si", "Si", "Si", "Si", "Si", "Si", "Si", "Si", "Si", "Si", "Si", "Si", "Si", "Si", "Si", "Si", "Si", "Si", "Si", "Si", "Si", "Si", "Si", "Si", "Si", "Si", "Si", "Si", "Si", "Si", "Si", "Si", "Si", "Si", "Si", "Si", "Si", "Si", "Si", "Si", "Si", "Si", "Si", "Si", "Si", "Si", "Si", "Si", "Si", "Si", "Si", "Si", "Si", "Si", "Si", "Si", "Si", "Si", "Si", "Si", "Si", "Si", "Si", "Si", "Si", "Si", "Si", "Si", "Si", "Si", "Si", "Si", "Si", "Si", "Si", "Si", "Si", "Si", "Si", "Si", "Si", "Si", "Si", "Si", "Si", "Si", "Si", "Si", "Si", "Si", "Si", "Si", "Si", "Si", "Si", "Si", "Si", "Si", "Si", "Si", "Si", "Si", "Si", "Si", "Si", "Si", "Si", "Si", "Si", "Si", "Si", "Au", "Au", "Au", "Au", "Ca", "Au", "Ca", "Au", "Ca", "Ca", "Au", "Au", "Au", "Au", "Au", "Au", "Au", "Au", "Au", "Au", "Ca", "Ca", "Ca", "Au", "Au", "Au", "Au", "Au", "Au", "Au", "Au", "Au", "Au", "Au", "Au", "Au", "Au", "Au", "Ca", "Ca", "Ca", "Au", "Au", "Au", "Au", "Au", "Au"], "cartesian_positions_angstrom": [[-6.264, -10.761, -18.727], [-6.402, -3.536, -18.633], [-2.569, -6.751, -18.163], [-7.417, -0.973, -17.986], [-7.475, -8.491, -17.576], [-3.832, -4.295, -17.58], [-5.732, -6.232, -17.155], [-1.945, -2.295, -17.248], [-8.455, -5.022, -16.354], [-4.676, -9.4, -16.278], [-4.751, -0.555, -16.595], [-5.84, -3.444, -15.855], [-9.457, -8.521, -15.69], [-3.512, -6.36, -15.535], [-7.796, -1.434, -15.289], [-6.796, -7.463, -14.774], [-2.88, -2.087, -14.625], [-9.591, -9.602, -13.57], [-5.779, -4.04, -13.529], [-1.904, -4.089, -13.5], [-7.619, -5.496, -13.488], [-5.899, -9.405, -13.492], [-3.917, -10.797, -13.477], [-3.794, -0.101, -13.519], [-3.844, -5.398, -13.408], [-9.588, -8.198, -11.634], [-5.789, -2.669, -11.604], [-3.835, -6.847, -11.561], [-7.72, -1.306, -11.564], [-7.711, -6.784, -11.515], [-5.792, -8.153, -11.516], [-1.904, -2.726, -11.548], [-3.837, -1.361, -11.532], [-5.776, -4.066, -9.679], [-9.608, -9.513, -9.661], [-3.846, -5.44, -9.653], [-7.701, -5.425, -9.605], [-11.537, -10.868, -9.616], [-5.769, -9.518, -9.6], [-1.924, -4.077, -9.617], [-3.844, 0.003, -9.613], [-5.765, -2.728, -7.722], [-9.616, -8.152, -7.725], [-3.848, -6.787, -7.71], [-1.925, -2.709, -7.698], [-7.684, -1.36, -7.702], [-5.767, -8.154, -7.687], [-7.69, -6.794, -7.69], [-3.85, -1.355, -7.692], [-9.617, -9.509, -5.786], [-5.767, -9.52, -5.77], [-5.767, -4.076, -5.782], [-1.922, -4.074, -5.775], [-7.693, -5.437, -5.768], [-3.843, -5.439, -5.776], [-3.85, 0.004, -5.77], [0.005, -0.002, -5.774], [-7.693, -6.8, -3.846], [-3.846, -6.8, -3.846], [-3.846, -1.36, -3.846], [-7.693, -1.36, -3.846], [-5.77, -2.72, -3.846], [-1.923, -2.72, -3.846], [-5.77, -8.159, -3.846], [-9.616, -8.159, -3.846], [-5.77, -4.08, -1.923], [-1.923, -4.08, -1.923], [-5.77, -9.519, -1.923], [-9.616, -9.519, -1.923], [-3.846, 0.0, -1.923], [0.0, 0.0, -1.923], [-3.846, -5.44, -1.923], [-7.693, -5.44, -1.923], [-3.846, -1.36, 0.0], [-7.693, -1.36, 0.0], [-3.846, -6.8, 0.0], [-7.693, -6.8, 0.0], [-5.77, -8.159, 0.0], [-9.616, -8.159, 0.0], [-1.923, -2.72, 0.0], [-5.77, -2.72, 0.0], [-5.77, -9.519, 1.923], [-9.616, -9.519, 1.923], [-1.923, -4.08, 1.923], [-5.77, -4.08, 1.923], [-3.846, -5.44, 1.923], [-7.693, -5.44, 1.923], [0.0, 0.0, 1.923], [-3.846, 0.0, 1.923], [-3.846, -6.8, 3.846], [-7.693, -6.8, 3.846], [-7.693, -1.36, 3.846], [-3.846, -1.36, 3.846], [-1.923, -2.72, 3.846], [-5.77, -2.72, 3.846], [-9.616, -8.159, 3.846], [-5.77, -8.159, 3.846], [-1.922, -4.085, 5.757], [-5.756, -4.077, 5.772], [-9.599, -9.52, 5.768], [-5.772, -9.524, 5.77], [0.011, 0.01, 5.756], [-3.838, -0.02, 5.809], [-7.688, -5.436, 5.789], [-3.842, -5.448, 5.772], [-1.894, -2.721, 7.666], [-7.673, -1.367, 7.657], [-9.605, -8.168, 7.691], [-5.744, -2.72, 7.701], [-5.79, -8.15, 7.68], [-7.695, -6.788, 7.734], [-3.851, -6.812, 7.696], [-3.811, -1.352, 7.791], [-3.883, -10.863, 9.537], [-1.883, -4.099, 9.567], [-9.607, -9.568, 9.587], [-5.779, -4.075, 9.632], [-3.823, -5.42, 9.599], [-7.661, -5.502, 9.734], [-5.74, -9.436, 9.641], [-3.8, 0.004, 9.772], [-7.832, -1.175, 11.562], [-1.978, -2.766, 11.491], [-5.882, -2.569, 11.45], [-9.562, -8.236, 11.506], [-3.657, -6.664, 11.589], [-5.558, -8.118, 11.632], [-7.603, -6.912, 11.72], [-3.878, -1.378, 11.786], [-4.766, -10.069, 12.855], [-7.588, -3.615, 12.791], [-9.729, -9.924, 13.175], [-2.367, -4.958, 12.813], [-4.894, -4.331, 14.08], [-7.637, -6.109, 14.004], [-7.212, -9.053, 14.234], [-4.432, -1.17, 14.138], [-1.514, -1.638, 14.441], [-3.239, -7.665, 14.637], [-7.404, -3.803, 15.602], [-9.84, -10.497, 16.001], [-8.904, -6.054, 16.489], [-4.914, -9.776, 16.167], [-4.952, -2.412, 16.466], [-2.198, -3.285, 16.938], [-5.96, -7.048, 16.215], [-3.95, -5.328, 16.738], [-7.818, -1.5, 17.075], [-8.099, -8.702, 17.073], [-6.931, -4.322, 18.424], [-3.052, -0.532, 18.042], [-3.008, -7.779, 18.31], [-0.105, 0.398, 19.03], [-7.918, -7.029, 19.378], [-4.181, -3.495, 19.028], [-5.848, -1.374, 19.083], [-5.834, -8.526, 18.756], [-2.106, -5.08, 19.335], [-1.078, -2.373, 20.206], [-8.838, -9.667, 20.046], [-4.898, -6.024, 20.13], [-3.849, -1.559, 21.017], [-4.012, -8.59, 21.139], [-7.877, -5.016, 21.361], [-2.12, 0.447, 20.934], [-9.588, -7.083, 21.63], [-5.893, -3.23, 21.354], [-3.081, -4.278, 22.285], [-6.941, -0.488, 21.97], [-6.696, -7.776, 22.124], [-4.172, 0.482, 22.887], [-3.812, -7.091, 23.575], [-7.858, -3.215, 23.51], [-2.092, -1.294, 23.137], [-8.877, -8.239, 24.279], [-5.919, -5.185, 23.342]]}}], "notes_on_the_results": {"notes": ["the search could add or remove atoms at the chemical potentials given, as if from a reservoir, and the interface energy includes what that gained; had the two crystals been their only source, with pure elements left over, the same cells would give 0.69 J/m², or less if those elements reacted in turn"]}, "run_times": ["structure search with the learned potential PET-MAD, 4 runs (77 to 217 atoms): 389 to 950 s each on 16 vCPUs (AMD EPYC).", "r²SCAN relaxation in our DFT code, 3 runs (77 to 176 atoms): 160 to 377 s each on 16 vCPUs (Intel Xeon).", "r²SCAN single point in our DFT code (122 atoms): 590 s on 16 vCPUs (Intel Xeon).", "r²SCAN relaxation in our DFT code (217 atoms): 432 s on 60 vCPUs (Intel Xeon).", "r²SCAN single point in our DFT code (217 atoms): 260 s on 60 vCPUs (Intel Xeon).", "r²SCAN single point in our DFT code, 2 runs (77 to 176 atoms): 58 to 300 s each on 16 vCPUs (AMD EPYC)."]}